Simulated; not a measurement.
{"material": "amorphous SiO₂/largely crystalline HfO₂ with an oxide layer of 50% Mo and 50% Zr", "family": "dipole layers between amorphous silica and largely crystalline hafnia", "design": {"dopant": "Zr", "codopant": "Mo", "share": 50}, "added_cations_1e14_per_cm2": {"Mo": 3.63, "Zr": 3.63}, "method": "Learned potentials made this structure. NEP89 quenched the two films, and PET-MAD relaxed them, and then, with every mass set to 25 u, melted the middle of the stack at 5000 K, held it at 3200 K for 4.5 ps, cooled it to 1400 K in 9 ps and then to 100 K, and relaxed it. r²SCAN at 500 eV (PAW, Γ point, dipole correction) then relaxed it for up to 12 steps, towards 0.12 eV/Å. Atoms tagged 0 stayed where the potentials put them, and those tagged 2 moved as one body. The undoped stacks' and crystalline oxides' values were calculated beforehand in the DFT code, with the same PAW files. A threshold shift is the vacuum step of a blank, which is the same stack with a layer of HfO₂, less this stack's.", "check_against_measurements": "This method missed its check: for six elements, differences between mean shifts were 0.32 V off, where 0.25 was allowed and predicting no change gives 0.44. That supports a large change's direction, and not its size. The other quantities are unchecked. No measured shift was compared for Mo. No measured shift was compared for Zr.", "limits": "There is no silicon channel, gate metal or fixed charge, and the layer was put at the interface by hand. The potentials have no explicit long-range electrostatics. PET-MAD's energies favour large dipoles more than r²SCAN's do, so it probably exaggerates differences between layers. The slab's free faces can set its gap. The melt's height is fixed by an assumed volume for each oxide, which the added thickness mostly repeats.", "note": "This is one small glass. Its step scatters from glass to glass by 0.6 to 1.2 V, depending on the layer, so only the mean of many is a prediction. A state's shares are as the DFT code divides it among the atoms, and another division would give other shares.", "zero_of_the_shifts": "The blank only adds HfO₂ to HfO₂, which should shift nothing, yet its vacuum step lies 0.26 ± 0.05 V from that of the stack with no layer, for an unknown cause. So the zero of these shifts is unsure by about that much, and those from the blank were mostly more negative than the measured ones. This layer's mean shift is negative from the blank and positive from the stack with no layer, so the calculation doesn't show which way it moves a threshold.", "threshold_shift_of_all_cells_V": {"mean": -0.153, "standard_error": 0.071, "cells": 123, "mean_from_the_stack_with_no_layer": 0.115}, "r2SCAN": {"vacuum_step_hafnia_less_silica_eV": -0.835, "slab_gap_eV": 2.361, "highest_filled_state_shares": {"O": 0.95, "Si": 0.0, "Hf": 0.05, "Mo": 0.0, "Zr": 0.0}, "lowest_empty_state_shares": {"O": 0.35, "Si": 0.0, "Hf": 0.01, "Mo": 0.6, "Zr": 0.05}, "threshold_shift_V": -0.994, "largest_force_left_eV_per_angstrom": 0.063, "dopants": {"Mo": {"effective_coordination_number": 3.99, "oxygen_bond_angstrom": 1.776, "share_of_its_oxygens_on_Si": 0.12, "share_of_its_oxygens_on_Hf": 0.24}, "Zr": {"effective_coordination_number": 5.52, "oxygen_bond_angstrom": 2.088, "share_of_its_oxygens_on_Si": 0.1, "share_of_its_oxygens_on_Hf": 0.52}}, "Si_O_Si_bridges": 46, "oxygens_on_one_Si": 4, "O_O_bonds": 0}, "structure_from_the_learned_potentials": {"cell_angstrom": [10.5, 10.5, 30.0], "elements": "O O Si O O Si O O O O Si Si O Si O O Si Si Si O Si O O O Si Si O O O O Si Si O O O O Si O O O O O Si O Si Si O Si O O O O Si O O O O O O O O Si O Si Si Si O O Si O O O O O Hf O O O O O O Hf Hf Hf Hf O Hf Hf O O O O O O O Hf O Hf O O O O O O Hf O Hf Hf O O Hf O Hf O O O O O Hf Hf Hf O O Hf O O O Hf O O O Hf Hf O O Hf O O O O Hf Hf O O Mo O O O O O O O O O Zr O Mo Mo O Zr O Zr O O Mo O O O Zr O O O", "tags": "1001110011011110011100101001010001101000000101000011000101100111111101012112212121111221111122222121122112221122212211111111222211122122121122221111111111111111111111111111", "positions_angstrom": [[7.689, 5.702, 13.671], [4.109, 6.675, 7.366], [1.584, 4.051, 7.889], [9.742, 10.32, 11.833], [5.687, 4.04, 13.47], [1.467, 3.981, 11.105], [2.352, 7.379, 5.613], [8.678, 5.124, 7.506], [3.215, 1.562, 10.065], [8.771, 3.847, 9.596], [1.629, 8.667, 6.333], [6.982, 4.613, 12.669], [2.018, 10.009, 12.423], [1.912, 8.459, 9.519], [7.112, 0.082, 12.031], [1.655, 8.47, 7.959], [7.398, 9.168, 8.422], [3.277, 9.05, 12.812], [8.391, 0.092, 11.025], [2.732, 3.246, 11.846], [3.836, 0.393, 6.191], [2.869, 3.189, 7.421], [2.957, 7.541, 12.403], [0.127, 3.354, 7.725], [2.782, 6.41, 11.268], [7.943, 5.652, 6.142], [7.91, 9.407, 5.322], [0.716, 8.721, 10.585], [6.96, 10.434, 7.502], [2.417, 6.981, 9.816], [5.672, 6.67, 7.786], [6.789, 10.482, 5.881], [5.194, 10.15, 5.641], [3.123, 9.498, 9.747], [4.716, 9.49, 12.267], [5.534, 3.272, 6.547], [0.517, 9.371, 12.08], [0.074, 8.82, 5.845], [6.182, 8.06, 8.481], [6.534, 6.389, 6.454], [7.602, 4.289, 5.27], [2.514, 9.981, 5.939], [3.943, 3.288, 6.192], [5.404, 0.193, 10.037], [9.007, 8.393, 6.048], [5.556, 0.219, 11.669], [3.984, 0.674, 7.796], [2.973, 6.073, 6.36], [8.116, 2.613, 7.173], [3.692, 1.853, 5.437], [0.072, 3.234, 11.39], [1.748, 4.161, 9.515], [9.042, 3.619, 8.021], [3.614, 4.779, 5.538], [7.008, 1.477, 5.237], [4.191, 5.724, 10.964], [8.846, 6.849, 5.495], [1.569, 5.464, 11.757], [8.054, 3.487, 12.202], [8.65, 8.45, 7.646], [5.913, 5.393, 8.754], [3.93, 0.32, 9.343], [8.601, 1.573, 10.461], [9.018, 3.045, 10.971], [3.967, 2.518, 11.126], [5.449, 5.003, 10.273], [6.649, 5.373, 11.285], [5.056, 3.428, 10.332], [7.038, 2.917, 6.007], [8.019, 9.56, 9.847], [1.665, 5.462, 7.111], [4.83, 1.601, 12.188], [0.491, 5.933, 24.757], [1.534, 9.444, 20.886], [2.591, 4.156, 20.646], [8.131, 7.674, 22.748], [5.411, 0.679, 22.943], [6.52, 4.301, 19.035], [8.176, 2.422, 24.703], [1.333, 10.456, 15.654], [0.486, 2.433, 24.762], [5.26, 5.931, 19.539], [2.652, 7.71, 20.611], [0.1, 6.007, 19.371], [7.581, 3.442, 17.412], [0.484, 9.436, 24.763], [6.883, 4.174, 24.33], [7.792, 7.766, 20.601], [6.443, 7.526, 19.061], [9.281, 2.438, 21.11], [6.754, 5.931, 20.958], [9.319, 5.728, 21.01], [8.131, 4.172, 22.745], [8.176, 9.419, 24.708], [5.41, 4.179, 22.94], [1.633, 7.684, 24.334], [0.161, 0.681, 22.946], [2.752, 0.64, 20.592], [2.881, 7.69, 22.747], [9.232, 9.452, 21.111], [4.298, 0.741, 19.149], [8.131, 0.671, 22.75], [5.41, 7.682, 22.942], [6.762, 9.658, 20.329], [5.239, 2.531, 19.336], [0.159, 7.684, 22.947], [4.295, 2.429, 23.229], [6.882, 7.674, 24.333], [1.524, 2.365, 20.979], [4.041, 5.953, 21.131], [1.631, 0.684, 24.337], [8.18, 5.918, 24.703], [9.546, 2.428, 23.232], [9.25, 0.624, 19.201], [5.734, 2.427, 24.757], [2.927, 9.435, 24.708], [6.643, 2.482, 20.911], [4.014, 2.439, 21.059], [7.892, 4.202, 20.655], [0.057, 9.376, 19.445], [0.126, 2.36, 19.542], [3.968, 7.528, 19.046], [4.052, 9.382, 20.984], [7.833, 0.827, 20.666], [2.882, 4.182, 22.744], [2.932, 5.934, 24.698], [2.929, 2.437, 24.706], [9.548, 5.928, 23.231], [1.279, 0.698, 19.074], [6.457, 9.703, 17.433], [8.71, 10.37, 15.329], [9.544, 9.431, 23.234], [6.88, 0.674, 24.334], [2.54, 4.836, 16.208], [5.738, 5.927, 24.754], [4.299, 5.93, 23.226], [9.237, 7.644, 19.294], [0.16, 4.178, 22.946], [1.555, 5.948, 20.843], [1.231, 7.699, 19.073], [1.636, 4.181, 24.332], [4.294, 9.431, 23.233], [5.733, 9.427, 24.761], [2.882, 0.688, 22.751], [3.077, 10.298, 15.736], [6.613, 1.172, 14.377], [9.568, 1.88, 13.663], [10.426, 5.625, 17.375], [3.836, 1.353, 15.337], [3.581, 9.618, 17.23], [9.912, 9.401, 17.417], [9.006, 3.766, 18.928], [1.285, 7.498, 15.738], [0.124, 8.592, 13.428], [5.467, 2.701, 14.96], [8.876, 1.92, 16.69], [8.376, 1.619, 14.805], [1.057, 5.66, 15.949], [1.097, 4.094, 19.203], [5.188, 9.242, 18.927], [8.707, 7.653, 15.529], [10.37, 8.852, 15.419], [5.916, 7.303, 15.274], [0.212, 4.963, 14.644], [7.39, 6.496, 15.31], [7.384, 5.424, 16.731], [5.598, 2.97, 16.927], [4.003, 4.215, 19.172], [8.201, 0.049, 17.448], [3.497, 9.097, 14.445], [7.055, 1.619, 18.603], [7.544, 3.299, 15.249]]}, "structure_after_r2SCAN": {"cell_angstrom": [10.5, 10.5, 30.0], "elements": "O O Si O O Si O O O O Si Si O Si O O Si Si Si O Si O O O Si Si O O O O Si Si O O O O Si O O O O O Si O Si Si O Si O O O O Si O O O O O O O O Si O Si Si Si O O Si O O O O O Hf O O O O O O Hf Hf Hf Hf O Hf Hf O O O O O O O Hf O Hf O O O O O O Hf O Hf Hf O O Hf O Hf O O O O O Hf Hf Hf O O Hf O O O Hf O O O Hf Hf O O Hf O O O O Hf Hf O O Mo O O O O O O O O O Zr O Mo Mo O Zr O Zr O O Mo O O O Zr O O O", "tags": "1001110011011110011100101001010001101000000101000011000101100111111101012112212121111221111122222121122112221122212211111111222211122122121122221111111111111111111111111111", "positions_angstrom": [[8.045, 5.391, 13.675], [4.109, 6.675, 7.366], [1.584, 4.051, 7.889], [9.757, 9.966, 11.931], [5.968, 3.832, 13.641], [1.557, 4.029, 11.102], [2.352, 7.379, 5.613], [8.678, 5.124, 7.506], [3.246, 1.517, 10.092], [8.76, 3.724, 9.6], [1.629, 8.667, 6.333], [7.17, 4.387, 12.71], [2.165, 9.998, 12.415], [2.044, 8.414, 9.494], [7.237, 0.208, 11.96], [1.655, 8.47, 7.959], [7.398, 9.168, 8.422], [3.454, 9.062, 12.777], [8.548, -0.01, 11.028], [2.808, 3.265, 11.826], [3.836, 0.393, 6.191], [2.869, 3.189, 7.421], [3.131, 7.561, 12.353], [0.127, 3.354, 7.725], [2.942, 6.414, 11.247], [7.943, 5.652, 6.142], [7.91, 9.407, 5.322], [0.893, 8.641, 10.612], [6.96, 10.434, 7.502], [2.613, 6.953, 9.769], [5.672, 6.67, 7.786], [6.789, 10.482, 5.881], [5.194, 10.15, 5.641], [3.252, 9.453, 9.706], [4.878, 9.504, 12.189], [5.534, 3.272, 6.547], [0.691, 9.244, 12.125], [0.074, 8.82, 5.845], [6.182, 8.06, 8.481], [6.534, 6.389, 6.454], [7.602, 4.289, 5.27], [2.514, 9.981, 5.939], [3.943, 3.288, 6.192], [5.493, 0.242, 9.978], [9.007, 8.393, 6.048], [5.678, 0.266, 11.605], [3.984, 0.674, 7.796], [2.973, 6.073, 6.36], [8.116, 2.613, 7.173], [3.692, 1.853, 5.437], [0.158, 3.314, 11.408], [1.784, 4.181, 9.504], [9.042, 3.619, 8.021], [3.614, 4.779, 5.538], [7.008, 1.477, 5.237], [4.344, 5.696, 11.026], [8.846, 6.849, 5.495], [1.696, 5.513, 11.733], [8.134, 3.207, 12.151], [8.65, 8.45, 7.646], [5.913, 5.393, 8.754], [3.994, 0.316, 9.336], [9.048, 1.396, 10.442], [9.165, 2.922, 10.943], [4.019, 2.498, 11.116], [5.555, 4.943, 10.294], [6.761, 5.179, 11.35], [5.089, 3.389, 10.277], [7.038, 2.917, 6.007], [8.04, 9.518, 9.848], [1.665, 5.462, 7.111], [4.913, 1.601, 12.162], [1.035, 5.468, 24.872], [2.064, 8.993, 20.985], [3.135, 3.696, 20.769], [8.675, 7.209, 22.863], [5.955, 0.214, 23.058], [7.073, 3.873, 19.174], [8.72, 1.957, 24.818], [1.734, 10.192, 15.88], [1.03, 1.968, 24.877], [5.81, 5.489, 19.678], [3.189, 7.259, 20.723], [0.662, 5.541, 19.461], [8.1, 3.066, 17.528], [1.028, 8.971, 24.879], [7.427, 3.708, 24.445], [8.358, 7.305, 20.71], [6.991, 7.079, 19.196], [9.822, 1.988, 21.216], [7.296, 5.481, 21.094], [9.867, 5.276, 21.114], [8.675, 3.706, 22.86], [8.72, 8.954, 24.824], [5.954, 3.714, 23.055], [2.177, 7.219, 24.45], [0.705, 0.216, 23.061], [3.29, 0.182, 20.707], [3.425, 7.225, 22.863], [9.779, 8.981, 21.209], [4.839, 0.287, 19.265], [8.675, 0.206, 22.865], [5.954, 7.217, 23.057], [7.307, 9.214, 20.448], [5.777, 2.088, 19.45], [0.703, 7.218, 23.063], [4.839, 1.964, 23.344], [7.426, 7.209, 24.448], [2.057, 1.894, 21.099], [4.574, 5.504, 21.249], [2.175, 0.218, 24.453], [8.724, 5.453, 24.818], [10.09, 1.963, 23.347], [9.786, 0.186, 19.313], [6.278, 1.962, 24.872], [3.471, 8.97, 24.823], [7.187, 2.029, 21.026], [4.548, 1.983, 21.169], [8.445, 3.759, 20.775], [0.59, 8.917, 19.54], [0.675, 1.9, 19.658], [4.51, 7.088, 19.158], [4.589, 8.927, 21.098], [8.372, 0.381, 20.794], [3.426, 3.717, 22.859], [3.476, 5.469, 24.813], [3.473, 1.972, 24.821], [10.092, 5.463, 23.346], [1.827, 0.244, 19.173], [6.981, 9.281, 17.56], [9.085, 10.0, 15.4], [10.088, 8.966, 23.35], [7.424, 0.209, 24.45], [3.197, 4.553, 15.968], [6.282, 5.462, 24.869], [4.843, 5.465, 23.341], [9.781, 7.168, 19.376], [0.704, 3.713, 23.061], [2.09, 5.494, 20.938], [1.774, 7.252, 19.175], [2.18, 3.716, 24.448], [4.838, 8.966, 23.348], [6.277, 8.962, 24.876], [3.426, 0.223, 22.866], [3.486, 10.049, 15.862], [6.84, 0.88, 14.509], [9.713, 1.569, 13.634], [11.176, 5.182, 17.431], [4.199, 1.15, 15.568], [4.114, 9.232, 17.235], [10.376, 8.986, 17.503], [9.564, 3.353, 19.019], [1.784, 7.203, 15.738], [0.494, 8.438, 13.499], [5.811, 2.495, 15.172], [9.292, 1.538, 16.721], [8.63, 1.223, 14.864], [1.664, 5.348, 15.924], [1.656, 3.622, 19.324], [5.734, 8.793, 19.053], [9.268, 7.233, 15.54], [10.845, 8.555, 15.512], [6.48, 6.925, 15.486], [0.727, 4.688, 14.666], [7.934, 6.095, 15.388], [8.017, 5.041, 16.828], [6.07, 2.635, 17.134], [4.546, 3.773, 19.305], [8.69, -0.314, 17.559], [3.779, 9.027, 14.39], [7.591, 1.209, 18.704], [7.907, 2.949, 15.358]]}, "run_times": ["melt and quench of 2 cells with the learned potential PET-MAD, 64 runs (172 atoms): 2,144 to 6,633 s each on 4 vCPUs (AMD EPYC, Intel Xeon).", "r²SCAN relaxation, 127 runs (172 atoms): 118 to 975 s each on 16 vCPUs (AMD EPYC, Intel Xeon).", "HSE06 single point, 4 runs (172 atoms): 532 to 841 s each on 16 vCPUs (AMD EPYC)."]}